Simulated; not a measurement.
{"formula": "CsSmCdSe3", "space_group": "Cmcm", "property": "relaxed structure and ground state", "method": {"name": "r²SCAN+rVV10", "program": "our DFT code", "in_general": "The crystal is relaxed with density functional theory in our DFT code, a plane-wave PAW code, using r²SCAN+rVV10, with spin. That is r²SCAN, a meta-GGA functional, with the nonlocal rVV10 term for dispersion forces. DFT starts from a learned potential's guess (PET-MAD or PET-OMat) where that lies near the starting structure, and from the starting structure too where the guess goes far. A few collinear magnetic orders are tried wherever a moment survives, and the relaxation keeps the starting symmetry unless such an order lowers it. All this is at 0 K, for perfectly ordered crystals, without zero-point energy, spin–orbit coupling or a Hubbard U.", "caveats": ["Sm's empty 4f level may really lie below the conduction band, and narrow the gap.", "Holding 4f in the core leaves false steps in formation energy. Beyond La's own error against measurement, our sesquioxides in plain r²SCAN are bound too weakly by 0.4 eV for each Pr, 0.25 for Nd and 0.1 for Sm, and too strongly by up to 0.1 for Tb to Er and 0.2 for Tm.", "The steps are smaller in alloys. The energy above competing phases mostly cancels these steps. A frozen 4f shell overstates the lanthanides' contraction. In our r²SCAN tests against measured cells, insulators' volumes were typically 2% too large with Pr or Nd and 1 to 2% too small with Dy to Tm, against 0.5% too large with Y, La or Lu.", "Our PAW files hold the 4f electrons of Sm in the core, as those of a trivalent ion, so its 4f moments and levels are left out unless a method treats that shell by name."]}, "notes": ["Sm is calculated as trivalent, with its 4f electrons held in the core, so their moment and levels are left out. Its PAW file is pslibrary's, regenerated by Quantum ESPRESSO 7.5's atomic code with an added f projector that was set by agreement with VASP.", "Holding 4f in the core leaves false steps in formation energy. Beyond La's own error against measurement, our sesquioxides in plain r²SCAN are bound too weakly by 0.4 eV for each Pr, 0.25 for Nd and 0.1 for Sm, and too strongly by up to 0.1 for Tb to Er and 0.2 for Tm. Gd's and Lu's, with 4f in the valence, are 0.15 and 0.2 too weak on that scale. The steps are smaller in alloys. The energy above competing phases mostly cancels these steps. A frozen 4f shell overstates the lanthanides' contraction. In our r²SCAN tests against measured cells, insulators' volumes were typically 2% too large with Pr or Nd and 1 to 2% too small with Dy to Tm, against 0.5% too large with Y, La or Lu. Sm's empty 4f level may really lie below the conduction band, and narrow the gap."], "structure": {"cell": {"a": 4.306, "b": 15.795, "c": 11.225}, "sites": [["Cs", "4c", 0, 0.2572, 0.25], ["Sm", "4a", 0, 0, 0], ["Cd", "4c", 0, 0.5419, 0.25], ["Se", "4c", 0, 0.9399, 0.25], ["Se", "8f", 0, 0.3771, 0.5483]], "relaxed_in": "r²SCAN+rVV10", "starting_structure": "a measured one from the Crystallography Open Database", "before_relaxation": {"space_group": "Cmcm", "cell": {"a": 4.3, "b": 15.779, "c": 11.201}, "sites": [["Cs", "4c", 0, 0.2575, 0.25], ["Sm", "4a", 0, 0, 0], ["Cd", "4c", 0, 0.5407, 0.25], ["Se", "4c", 0, 0.9397, 0.25], ["Se", "8f", 0, 0.3783, 0.5488]]}}, "values": {"volume_Å3_per_atom": 31.81, "density_g_per_cm3": 5.5, "band_gap_eV": 2.56, "least_direct_gap_eV": 2.56, "magnetic_order_without_4f_moments": "none"}, "measured": ["Measured at 153 K: a = 4.300 Å, b = 15.779 Å and c = 11.201 Å (Mitchell et al., Inorganic Chemistry, 2003; COD 4313791). The relaxed volume is 0.5% larger. In the measured cell, the relaxed fractional coordinates put every atom within 0.02 Å of its measured place."], "notes_on_the_results": {"notes": ["Relaxed CsSmCdSe₃: space group Cmcm, 12 atoms in the primitive cell, 31.81 Å³ per atom, 5.50 g/cm³", "Neighbours: Cs has 8 Se (2 at 3.60, 4 at 3.78 and 2 at 3.85 Å). Sm has 6 Se (4 at 2.95 and 2 at 2.96 Å) [SmSe₆ octahedron, angles 86 to 94°]. Cd has 4 Se (2 at 2.60 and 2 at 2.69 Å) [CdSe₄ tetrahedron, angles 106 to 121°]. Se1 has 2 Cd at 2.69 Å (106° apart), 2 Sm at 2.96 Å and 2 Cs at 3.60 Å. Se2 has 1 Cd at 2.60 Å, 2 Sm at 2.95 Å and 3 Cs (2 at 3.78 and 1 at 3.85 Å). The shortest Sm–Cd distance is 3.60 Å.", "Formation energy: −1.613 eV per atom, from bcc Cs (space group Im-3m), rhombohedral Sm (space group R-3m), hcp Cd (space group P6_3/mmc) and trigonal Se (space group P3_121).", "Magnetism: no moments survive from a start with parallel spins. Sm's 4f moment is left out, since its 4f electrons are held in the core.", "Band gap (r²SCAN+rVV10): 2.56 eV, direct, at Γ. The conduction bands are as low at the zone-boundary point k = (0, 1, 0), to within 0.01 eV. Here k is in the reciprocal axes of the conventional cell."]}, "run_times": {"this_calculation": ["Our DFT code, r²SCAN+rVV10 single point, 2 runs (12 atoms): 13 s (24 k-points, spin-polarised) and 29 s (120 k-points) on 4 vCPUs.", "Our DFT code, r²SCAN+rVV10 relaxation (12 atoms, 24 k-points, 6 steps): 38 s on 4 vCPUs (Intel Xeon).", "Our DFT code, r²SCAN+rVV10 single point with band energies (12 atoms, 24 k-points, bands at 49 k-points): 8 s on 16 vCPUs (AMD EPYC).", "Our DFT code, r²SCAN+rVV10 single point with band energies (12 atoms, 24 k-points, bands at 8 k-points): 11 s on 4 vCPUs (AMD EPYC).", "Together these used 8.2 vCPU-minutes."]}}